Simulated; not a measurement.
{"formula": "TaNbMo", "space_group": "I4mm", "property": "optical response and colour of a metal", "method": {"name": "r²SCAN", "program": "dft", "known_error": "In our tests on 21 metals, its reflectance near 633 nm missed the measured one by 4 percentage points in the median, but by 19 to 28 in copper, TiN and AuAl₂, and in an earlier test by 38 in VN."}, "notes": ["The spectrum is that of independent particles, without local fields or spin–orbit coupling. The free electrons' damping isn't calculated, but taken as 0.1 eV. The transitions between bands are smeared by 0.1 eV, and their lifetimes, which would smooth peaks and dips, are left out.", "A reflectance is a flat surface's at normal incidence, and the colour is that of its mirror reflection in daylight. They and ε are means over polarisations. The film is free-standing and has that mean ε, and the sunlight is AM1.5G. The sphere is far smaller than the wavelength, and a value for a range is a mean over photon energy.", "The lowest plasmon is taken as the first energy at which ε₁ rises through zero with an ε₂ under 2, or under 5 if that zero is sharp. The strongest peak of energy loss can lie far higher. Over 8 eV ε₁ often grazes zero, so the plasmon can be many eV wide, and another zero could have counted. Its energy hasn't been tested against measurement."], "values": {"unscreened_plasma_energy_of_free_electrons_eV": 6.93, "least_unscreened_plasma_energy_over_polarisations_eV": 5.63, "polarisation_of_plasmon_and_onset": "across c", "lowest_plasmon_eV": 10.53, "interband_onset_eV": null, "reflectance_percent": {"450 nm": 56, "550 nm": 55, "633 nm": 58, "650 nm": 58}, "permittivity_at_633_nm": {"ε1": -1.3, "ε2": 24}, "interband_ε2": {"0.5 eV": 64, "0.75 eV": 34, "1 eV": 34, "1.25 eV": 37, "1.5 eV": 25, "2 eV": 24, "3 eV": 22, "5 eV": 21}, "plasmonic_quality_−ε1/ε2_at_633_nm": 0.05, "colour_CIELAB": {"L*": 80, "a*": 2, "b*": 0, "C*": 2}, "sunlight_absorbed_by_an_opaque_piece_percent": 34, "daylight_through_a_10_nm_film_percent": 19, "width_of_hyperbolic_range_eV": 0.0, "absorption_of_a_small_sphere_in_water_um2_per_um3": {"400 to 700 nm": 11, "700 to 1350 nm": 4.3}, "mean_interband_ε2_from_800_to_2500_nm": 35}, "structure": {"cell": {"a": 3.227, "c": 9.855}, "sites": [["Ta", "2a", 0, 0, 0], ["Nb", "2a", 0, 0, 0.3193], ["Mo", "2a", 0, 0, 0.66]], "relaxed_in": "r²SCAN", "starting_structure": "a calculated one from the Alexandria database"}, "ground_state": {"method": "r²SCAN", "program": "dft", "energy_above_hull_meV_per_atom": 6, "magnetic_order": "none"}, "notes_on_the_results": {"notes": ["The free electrons' plasma energy is 6.93 eV (7.5 across c and 5.6 along c). The plasmon is given for light polarised across c, where the crystal conducts best. That polarisation's ε₁ first rises through zero at 2.21 eV, but with an ε₂ of 22 that is too damped to count as a plasmon. The lowest zero that is sharp, or has little loss, is the plasmon at 10.53 eV.", "Up to 8 eV, the mean ε₂ of the transitions between bands has a local peak of 41 at 1.2 eV. For light polarised across c, the ε₂ of the transitions between bands is already over 1 at 0.3 eV, the lowest energy that is looked at, so no onset is given. A clear window, in which it stays under 1 just above the plasmon, is looked for only where the plasmon lies under 5 eV.", "The absorption of a small sphere of it in water has no strong, clear peak between 0.5 and 5 eV, but rises to 25 μm² per μm³ by 5 eV. The sphere's plasmon needs ε₁ near −3.5 and a small ε₂.", "From 4.45 eV to 4.62 eV, ε₁ is negative for one polarisation and positive for another, and that is the widest of several such stretches. But to count as hyperbolic it has to be larger in size than ε₂ in both, and no such range is 0.05 eV wide. Within that stretch it comes nearest at 4.52 eV, where ε is −1.5 + 17i across c and 0.13 + 18i along c."]}, "run_times": {"this_property": ["r²SCAN single point with independent-particle optics (3 atoms, 1,125 k-points, 52 bands, k·p interpolation between the k-points): 40 s on 4 vCPUs (AMD EPYC)."]}}